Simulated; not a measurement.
{"formula": "Sr2TiO4", "space_group": "I4/mmm", "property": "an insulator's quasiparticle gap, with spin–orbit coupling", "method": {"name": "G₀W₀ with spin–orbit coupling, starting from the crystal as relaxed in r²SCAN", "program": "dft", "run_in": "G₀W₀ with spin–orbit coupling", "as_run": ["G₀W₀ from r²SCAN, by the DFT code, on the structure that r²SCAN relaxed in the DFT code, with the screening's full dependence on frequency and without phonons. Each band edge is then moved as spin–orbit coupling moves it in r²SCAN."], "by_quantity": ["band gap, least direct gap: G₀W₀ from r²SCAN, plus r²SCAN's shift by spin–orbit coupling"], "in_general": "One step of many-body perturbation theory corrects the band edges, usually r²SCAN's. With elements beyond Ni, each then moves as spin–orbit coupling moves it in r²SCAN. Excitons and phonons are left out. On 23 heavy-atom crystals it missed measured gaps by 0.2 eV on average and 0.9 at worst, mostly too wide. Beyond those, CsF's was 0.8 too narrow. Those tests extrapolated the basis, where this calculation takes the DFT code's correction for it, and their errors needn't hold where compact d or f levels form a band edge. The DFT code calculates the quasiparticle levels, and r²SCAN's with and without the coupling. Our own scripts extrapolate the first in k-points, apply the DFT code's correction for the incomplete basis, interpolate them onto the crystal's denser bands, and add the coupling's effect.", "caveats": ["No parameter was fitted to measurement, but r²SCAN is G₀W₀'s usual start here because it came nearest to measured gaps in tests, which may have included this crystal."]}, "notes": ["G₀W₀ from r²SCAN, by the DFT code, on the structure that r²SCAN relaxed in the DFT code, with the screening's full dependence on frequency and without phonons. Each band edge is then moved as spin–orbit coupling moves it in r²SCAN."], "caution": "Some of these results are doubtful; see the notes after them.", "values": {"band_gap_by_G₀W₀_plus_r²SCAN's_shift_by_spin–orbit_coupling_in_eV": 3.79, "least_direct_gap_by_G₀W₀_plus_r²SCAN's_shift_by_spin–orbit_coupling_in_eV": 4.07, "excess_of_the_least_direct_gap_over_the_band_gap_by_G₀W₀_plus_r²SCAN's_shift_by_spin–orbit_coupling_in_eV": 0.27}, "structure": {"cell": {"a": 3.889, "c": 12.586}, "sites": [["Sr", "4e", 0, 0, 0.3547], ["Ti", "2a", 0, 0, 0], ["O", "4c", 0, 0.5, 0], ["O", "4e", 0, 0, 0.1578]], "relaxed_in": "r²SCAN", "starting_structure": "a measured one from the Crystallography Open Database"}, "notes_on_the_results": {"notes": ["Band gap in G₀W₀, with spin–orbit coupling: 3.79 eV, indirect, from the zone-boundary point k = (0.5, 0.5, 0) to Γ. The least direct gap is 4.07 eV, at Γ. Here k is in the reciprocal axes of the conventional cell. Without the coupling the band gap is 3.79 eV. The steps and the error that follow are of that gap.", "In r²SCAN, G₀W₀'s two edge states lie 2.42 eV apart. The quasiparticles' weights Z are 0.74 at the top and 0.76 at the bottom.", "Convergence: 75 k-points, with the screening and the empty bands cut off at 100 eV, give an unconverged 3.90 eV between the final edge states. Extrapolating the mesh, from 32 and 75 points, changes that by −0.02 eV. The DFT code's own correction for the incomplete basis, taken from two further runs on that finer mesh, one without it and one with it and with the program's own choice of bands and screening cutoff, changes those states' separation by −0.08 eV. An edge lies between the mesh's points, where the correction is interpolated. The numerical error is about ±0.25 eV, mostly from the basis. That error's share from the basis isn't measured for this crystal, but is taken as 40% of the correction, and at least 0.25 eV.", "The compact d levels of Ti converge very slowly with the basis in GW, so where they form a band edge, the gap rests on the DFT code's correction for that basis, and may be off by a few tenths of an eV. But its accuracy isn't established for Ti, where the error may be larger."], "on_the_method": {"caveats": ["The compact d levels of Ti converge very slowly with the basis in GW, so where they form a band edge, the gap rests on the DFT code's correction for that basis, and may be off by a few tenths of an eV. But its accuracy isn't established for Ti, where the error may be larger.", "An edge lies between the mesh's points, where the correction is interpolated. The numerical error is about ±0.25 eV, mostly from the basis. That error's share from the basis isn't measured for this crystal, but is taken as 40% of the correction, and at least 0.25 eV."], "uncertainty_of_the_calculation": {"band gap": "0.25 eV"}}}, "run_times": {"this_calculation": ["G₀W₀@r²SCAN quasiparticle energies with their ground state, 2 runs (7 atoms, 244 bands, 100 eV screening cutoff): 31 s (32 k-points) and 85 s (75 k-points) on 4 vCPUs (AMD EPYC).", "G₀W₀@r²SCAN quasiparticle energies without the basis correction, with their ground state (7 atoms, 75 k-points, 244 bands, 100 eV screening cutoff): 18 s on 4 vCPUs (Intel Xeon).", "G₀W₀@r²SCAN quasiparticle energies with the basis correction, with their ground state (7 atoms, 75 k-points, 174 bands, 101 eV screening cutoff): 19 s on 4 vCPUs (Intel Xeon).", "r²SCAN single point with band energies (7 atoms, 100 k-points, bands at 11 k-points): 3 s on 4 vCPUs (Intel Xeon).", "r²SCAN+SOC single point with band energies (7 atoms, 100 k-points, with a search for the band edges over many further k-points): 16 s on 16 vCPUs (Intel Xeon).", "Together these used 15 vCPU-minutes."]}}